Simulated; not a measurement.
{"material": "amorphous Si₂N₂O", "defect": "interstitial Cl", "method": "These results are calculated by density functional theory, in the hybrid HSE06 unless a key names another functional. The film is modelled by 6 periodic cells, with no surface, which were chosen from 32 for a low energy, a wide gap and few dangling bonds. First the learned potential PET-MAD-S 1.6 quenched 1 from the melt at about 60 K/ps, with springs to keep hot anions from pairing; learned NEP potentials quenched 5 from the melt at about 4 K/ps and a chosen density, with springs against gas molecules, and the learned PET-MAD-S 1.6 annealed those. r²SCAN then aged each by keeping whichever of over 100 local disturbances lowered it, and r²SCAN+rVV10 relaxed it to zero stress. Plain r²SCAN then relaxed its atoms once more. Each site is a random hollow of a cell. The film only relaxes about the defect, and isn't melted or annealed with it, so an impurity that was there during growth may be bonded otherwise. The search can move the defect by a bond or more, and to another place at each charge. Our plane-wave PAW DFT code relaxed each charge at fixed volume and spin, first in r²SCAN (500 eV) from distorted starts and from the neighbouring charges' structures, and then in HSE06 (450 eV) from the best of those, at the k-point (¼, ¼, ¼), with Γ too for the band edges. Spin–orbit coupling and zero-point motion are left out. Charged cells have Kumagai and Oba's correction, and vertical levels that of Gake et al., both in our own code, with the film's dielectric constants from perturbation theory in r²SCAN, at Γ in one to three of its cells.", "known_error": "In our tests, mostly on vacancies, H and main-group guests in oxides and nitrides, a site's thermodynamic level in HSE06 moved by 0.05 eV in VASP at the same structures (root mean square), by 0.2 in a cell four times as large, and by 0.2 with 60% more starts, which moved a mean of six sites by 0.1. Most hardly moved, and a few by 1 eV or more. Those starts moved HSE06's vertical levels by 0.4 eV, and formation energies in both HSE06 and r²SCAN by 0.2, apart from two sites in Si₃N₄. Where we compared them, HSE06's gaps of such cells lay from about 1.5 eV under measured ones (SiO₂ and AlN) to about 1 over (Nb₂O₅), so whether a level near an edge is in a real film's gap isn't settled.", "check_against_measurements": "We found no measured level of an identified defect in an amorphous nitride. In HSE06, eleven vertical levels in amorphous oxides were 0.9 eV from measured absorption, photoemission and detrapping energies (root mean square), which misses our bar of 0.6, though an absorption also has the attraction that these leave out. The error in a change was 1.2 eV, against 2.1 for predicting none. HSE06's thermodynamic levels in two silicate glasses failed against redox potentials in melts: under 80% of pairs were in order, and changes were worse than predicting none. A melt compensates each charge and these cells don't, and the errors follow the defect's charge, by about 1 eV for each unit.", "definitions": "A level is the Fermi level at which two relaxed charges are equal in energy, whatever barrier lies between them. A vertical level keeps the atoms of its first charge, and has no attraction between electron and hole. Each method's edges are its own highest filled and lowest empty levels of the same cell with nothing added. They can be tail states, and they and the film's own traps can lie on the miscoordinated atoms that a fast quench leaves. U is the level at which a charge gains an electron less that at which it loses one. It is given only at sites where every carrier is on or beside the defect, so its mean needn't be the difference of the mean levels. A carrier counts as spread if under about half of it lies in a sphere of 15 atoms' volume. So small a cell can't hold a shallow, hydrogen-like state. A state with no unpaired electron is spin-restricted. Each method has its own state of each charge, which is the lowest that it found, except that one with a spread carrier has to be 0.7 eV lower to count, and one with a carrier trapped elsewhere 0.5 eV. Charges that weren't tried can be lower, as the film itself can trap further carriers. A bond is any contact within 0.45 Å of the covalent radii's sum that no third atom bridges at over 80°. Formation energies have the Fermi level at the method's own valence edge, and exchange atoms with Cl₂ molecules. They leave out what the glass itself gained, where undoing the defect shows a gain. An atom's spin or share is that in its Voronoi cell.", "charges_tried": ["+1", "0", "−1"], "site": "2 of 6", "place_angstrom": [9.85, 8.76, 0.9], "the_host_cells_atoms_by_number_of_bonds_in_r2scan": {"N": {"3": 44}, "O": {"2": 21, "3": 1}, "Si": {"4": 43, "5": 1}}, "structure_before_relaxing_made_from_the_r2scan_host": {"lattice_angstrom": [[11.263, -0.016, 0.034], [-0.017, 10.903, 0.056], [0.034, 0.056, 10.665]], "positions_angstrom": {"N1": [6.02, 0.72, 3.54], "N2": [8.65, 7.94, 7.77], "N3": [4.71, 7.51, 4.01], "N4": [7.74, 3.04, 8.18], "N5": [6.32, 3.41, 5.76], "N6": [2.37, 7.29, 5.45], "N7": [6.5, 10.7, 0.97], "N8": [9.62, 5.68, 1.91], "N9": [10.69, 3.6, 8.2], "N10": [6.73, 6.62, 5.93], "N11": [1.25, 10.53, 1.09], "N12": [2.36, 8.03, 0.31], "N13": [1.79, 3.39, 8.07], "N14": [4.74, 6.95, 9.86], "N15": [2.64, 7.97, 8.29], "N16": [6.69, 5.69, 8.48], "N17": [4.61, 8.49, 6.54], "N18": [7.08, 6.24, 0.83], "N19": [3.99, 10.61, 2.2], "N20": [11.16, 1.14, 9.6], "N21": [6.16, 3.87, 10.51], "N22": [10.05, 3.63, 3.53], "N23": [0.13, 8.1, 6.72], "N24": [7.45, 0.67, 6.04], "N25": [9.88, 1.01, 4.5], "N26": [3.45, 3.3, 0.99], "N27": [0.91, 2.76, 0.24], "N28": [10.05, 10.53, 7.37], "N29": [9.3, 9.41, 5.38], "N30": [0.41, 9.38, 9.29], "N31": [7.08, 8.58, 10.02], "N32": [9.05, 10.04, 9.87], "N33": [0.37, 3.45, 5.36], "N34": [3.88, 5.75, 7.33], "N35": [4.93, 4.99, 4.56], "N36": [2.87, 6.47, 2.73], "N37": [0.07, 6.18, 4.13], "N38": [4.34, 9.75, 10.13], "N39": [4.14, 2.52, 3.79], "N40": [4.3, 4.11, 8.98], "N41": [4.5, 10.82, 5.25], "N42": [9.05, 2.83, 6.14], "N43": [6.81, 9.15, 4.66], "N44": [0.33, 7.7, 1.61], "O45": [0.87, 5.58, 6.73], "O46": [2.13, 9.99, 6.81], "O47": [8.67, 4.71, 10.08], "O48": [5.34, 8.25, 1.4], "O49": [2.15, 9.01, 3.32], "O50": [10.62, 1.09, 1.84], "O51": [9.45, 7.24, 10.31], "O52": [1.65, 5.37, 0.57], "O53": [4.24, 11.06, 7.78], "O54": [6.55, 0.19, 8.98], "O55": [9.15, 7.69, 3.39], "O56": [7.66, 3.94, 2.01], "O57": [3.64, 3.22, 6.32], "O58": [5.13, 4.85, 2.14], "O59": [8.9, 5.35, 7.1], "O60": [8.79, 10.11, 2.89], "O61": [8.21, 1.54, 2.19], "O62": [2.38, 0.68, 3.57], "O63": [4.5, 1.57, 9.88], "O64": [5.68, 2.27, 1.63], "O65": [7.86, 5.13, 4.17], "O66": [1.39, 3.97, 2.74], "Si67": [9.17, 3.78, 7.54], "Si68": [4.98, 9.83, 1.1], "Si69": [5.76, 7.96, 5.31], "Si70": [3.78, 10.08, 6.59], "Si71": [7.27, 4.25, 9.29], "Si72": [7.35, 10.28, 10.2], "Si73": [10.47, 6.95, 2.75], "Si74": [2.31, 10.43, 2.49], "Si75": [4.16, 0.69, 3.67], "Si76": [7.44, 2.35, 6.53], "Si77": [3.55, 8.22, 9.74], "Si78": [7.74, 6.49, 7.34], "Si79": [1.84, 6.79, 1.35], "Si80": [8.65, 8.37, 9.45], "Si81": [8.77, 5.95, 0.44], "Si82": [2.97, 7.76, 3.92], "Si83": [6.52, 4.7, 1.21], "Si84": [4.6, 3.12, 10.29], "Si85": [6.26, 10.78, 5.0], "Si86": [4.7, 3.4, 5.12], "Si87": [1.82, 3.86, 1.15], "Si88": [3.39, 7.29, 6.86], "Si89": [8.44, 8.99, 4.02], "Si90": [8.8, 4.58, 2.96], "Si91": [10.44, 10.63, 9.03], "Si92": [3.3, 4.08, 7.65], "Si93": [0.54, 2.77, 9.19], "Si94": [6.69, 1.04, 2.08], "Si95": [9.17, 0.13, 5.87], "Si96": [4.92, 0.19, 9.16], "Si97": [4.42, 5.98, 3.3], "Si98": [4.96, 5.7, 8.7], "Si99": [6.57, 5.06, 5.15], "Si100": [0.39, 1.11, 0.57], "Si101": [9.43, 0.71, 2.86], "Si102": [6.05, 7.44, 0.16], "Si103": [0.29, 4.42, 3.88], "Si104": [0.62, 4.0, 6.96], "Si105": [0.92, 8.96, 0.34], "Si106": [0.73, 6.83, 5.68], "Si107": [1.29, 8.92, 7.8], "Si108": [9.85, 8.82, 6.84], "Si109": [4.48, 3.11, 2.29], "Si110": [10.15, 2.64, 4.91], "Cl111": [9.85, 8.76, 0.9]}}, "gap_in_hse06_ev": 4.63, "gap_in_r2scan_ev": 3.67, "levels": [{"charges": "+1/0", "above_valence_edge_in_hse06_ev": 1.35, "below_conduction_edge_in_hse06_ev": 3.28, "above_valence_edge_in_r2scan_ev": 0.53}, {"charges": "0/−1", "above_valence_edge_in_hse06_ev": 1.99, "below_conduction_edge_in_hse06_ev": 2.63, "above_valence_edge_in_r2scan_ev": 1.42}], "vertical_levels": [{"from_charge": "+1", "to_charge": "0", "above_valence_edge_in_hse06_ev": 4.01, "below_conduction_edge_in_hse06_ev": 0.61}, {"from_charge": "0", "to_charge": "−1", "above_valence_edge_in_hse06_ev": 3.22, "below_conduction_edge_in_hse06_ev": 1.41}, {"from_charge": "−1", "to_charge": "0", "above_valence_edge_in_hse06_ev": 0.88, "below_conduction_edge_in_hse06_ev": 3.75}], "u_by_charge_in_hse06_ev": {"0": 0.65}, "states_in_hse06": [{"charge": "+1", "unpaired_electrons": 0, "carriers": "on or beside the defect", "lowest_of_the_charges_tried_at_fermi_levels": "below 1.35 eV", "formation_energy_in_hse06_ev": -0.14, "formation_energy_in_r2scan_ev": 0.36, "correction_included_in_hse06_ev": 0.43, "bonds_of_the_added_Cl": "N at 1.70, Si at 2.23 Å", "new_bonds_between_anions": ["N44–Cl111 at 1.70 Å"], "other_minima": [{"uncorrected_energy_over_this_in_hse06_ev": 1.11, "unpaired_electrons": 2, "carriers": "some trapped elsewhere in the film"}], "unpaired_electrons_tried_in_either_method": [0, 2], "starts": {"HSE06": 2, "r²SCAN": 15}, "largest_force_ev_per_angstrom": 0.032, "relaxed_positions_of_atoms_that_moved_over_0.15_angstrom": {"N11": [1.54, 10.84, 0.93], "N27": [0.83, 2.9, 0.25], "N30": [0.6, 9.66, 9.09], "N37": [0.0, 6.04, 4.28], "N44": [0.32, 7.47, 2.03], "O46": [2.19, 10.0, 6.62], "O50": [10.7, 0.95, 1.87], "Si73": [10.34, 6.71, 3.02], "Si74": [2.43, 10.52, 2.45], "Si105": [1.27, 9.46, -0.03], "Si107": [1.36, 9.0, 7.65], "Cl111": [10.82, 8.73, 1.23]}}, {"charge": "0", "unpaired_electrons": 1, "carriers": "on or beside the defect", "lowest_of_the_charges_tried_at_fermi_levels": "above 1.35 eV and below 1.99 eV", "formation_energy_in_hse06_ev": 1.21, "formation_energy_in_r2scan_ev": 0.89, "bonds_of_the_added_Cl": "Si at 2.06 Å", "atoms_with_most_spin": [{"atom": "N44", "spin": 0.69, "from_the_added_atom_angstrom": 2.4, "bonds": "Si at 1.66, Si at 1.69 Å"}, {"atom": "Cl111", "spin": 0.17}], "unpaired_electrons_tried_in_either_method": [1], "starts": {"HSE06": 1, "r²SCAN": 15}, "largest_force_ev_per_angstrom": 0.015, "relaxed_positions_of_atoms_that_moved_over_0.15_angstrom": {"N11": [1.56, 10.82, 0.93], "N12": [2.2, 8.09, 0.29], "N30": [0.56, 9.63, 9.09], "N32": [9.01, 10.04, 9.7], "N37": [-0.06, 6.02, 4.34], "N44": [0.5, 7.3, 2.22], "O46": [2.17, 9.98, 6.6], "O49": [2.27, 9.07, 3.23], "Si73": [10.38, 6.75, 2.99], "Si74": [2.45, 10.51, 2.43], "Si105": [1.09, 9.38, 0.06], "Si107": [1.34, 9.0, 7.66], "Cl111": [10.61, 9.04, 1.14]}}, {"charge": "−1", "unpaired_electrons": 0, "lowest_of_the_charges_tried_at_fermi_levels": "above 1.99 eV", "formation_energy_in_hse06_ev": 3.2, "formation_energy_in_r2scan_ev": 2.31, "correction_included_in_hse06_ev": 0.11, "bonds_of_the_added_Cl": "Si at 2.04 Å", "unpaired_electrons_tried_in_either_method": [0], "starts": {"HSE06": 1, "r²SCAN": 14}, "largest_force_ev_per_angstrom": 0.019, "relaxed_positions_of_atoms_that_moved_over_0.15_angstrom": {"N11": [1.58, 10.82, 0.94], "N12": [2.2, 8.1, 0.28], "N30": [0.56, 9.63, 9.09], "N32": [8.96, 10.06, 9.61], "N37": [-0.11, 6.02, 4.39], "N44": [0.45, 7.24, 2.08], "O46": [2.16, 9.97, 6.58], "O49": [2.27, 9.06, 3.23], "O50": [10.76, 1.12, 1.95], "O52": [1.82, 5.4, 0.49], "O53": [4.1, 11.02, 7.79], "O61": [8.3, 1.51, 2.06], "Si73": [10.44, 6.77, 2.94], "Si74": [2.45, 10.5, 2.43], "Si105": [1.05, 9.37, 0.09], "Si107": [1.34, 9.0, 7.66], "Cl111": [10.51, 9.31, 1.07]}}]}